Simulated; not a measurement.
{"formula": "Sr4Hf3O10", "space_group": "I4/mmm", "property": "core-level shift in X-ray photoemission", "of": {"line": "Sr 3d", "reference": "strontium, in space group 225"}, "method": {"name": "r²SCAN without spin–orbit coupling, with a core electron taken out of one atom in a supercell of 153 atoms, and the valence electrons relaxed (ΔSCF). Our own script subtracts the reference crystal's result", "program": "VASP 6.6.1, with our DFT code and pydefect 0.10.1 for a charged supercell's images", "known_error": "In our tests on 16 lines of oxides with a gap, 11 shifts were 0.4 to 1.5 eV above the measured ones, by 1.1 on average, and the others, which were Ti's and those of the narrow-gap Bi₂O₂Se, were up to 0.8 below them."}, "notes": ["The hole leaves the supercell charged. The screening part includes a correction of +0.40 eV for its periodic images, with the electrons' permittivity of 3.9 to 4.0 that our DFT code gives in r²SCAN.", "Counted from the valence band's top, as the known error's measurements of such crystals are too, a shift tells as much of that top as of the atom's charge. Counted from the Fermi level, as most spectra are, the line would lie higher by up to that top's real distance from the conduction band. The top is r²SCAN's, whose error differs between kinds of state, so a small shift between two crystals with unlike tops may be the functional's.", "The sites of Sr are numbered as the structure lists them, and a value without a site is the mean over its atoms.", "A positive shift is a higher binding energy than the reference's. The initial-state part is from the level's depth in the ground state, and the screening part is positive where the hole is screened less well than in the reference. Satellites, vibrations and surfaces are left out.", "The level's depth is from the crystal's own cell, and the screening part from two runs of the supercell with the same settings, with the hole and without. There the hole's atom is a species of its own, and the others may have softer PAW files.", "The reference was calculated at its measured structure.", "The remaining notes are on the crystal's structure and ground state.", "The gap in r²SCAN is typically 20 to 30% too narrow, by our tests."], "caution": "The crystal's structure or ground state is in some doubt; see the notes after the results.", "values": {"binding_energy_from_the_valence_band_top_eV": 132.03, "binding_energy_shift_eV": -2.17, "initial_state_part_eV": -3.88, "screening_part_eV": 1.7, "binding_energy_from_the_valence_band_top_by_site_eV": {"Sr1": 131.66, "Sr2": 132.39}, "binding_energy_shift_by_site_eV": {"Sr1": -2.54, "Sr2": -1.81}, "initial_state_part_by_site_eV": {"Sr1": -4.22, "Sr2": -3.53}, "screening_part_by_site_eV": {"Sr1": 1.68, "Sr2": 1.73}, "counted_from": "the valence band's top", "reference_counted_from": "the Fermi level"}, "structure": {"cell": {"a": 4.112, "c": 29.121}, "sites": [["Sr", "4e", 0, 0, 0.2957], ["Sr", "4e", 0, 0, 0.4303], ["Hf", "2a", 0, 0, 0], ["Hf", "4e", 0, 0, 0.1424], ["O", "4c", 0, 0.5, 0], ["O", "4e", 0, 0, 0.0708], ["O", "4e", 0, 0, 0.2132], ["O", "8g", 0, 0.5, 0.1409]], "relaxed_in": "r²SCAN", "starting_structure": "a calculated one from the Materials Cloud three-dimensional crystals database, as copied in the data set Massive Atomic Diversity"}, "ground_state": {"method": "r²SCAN", "program": "our DFT code", "energy_above_hull_meV_per_atom": 30, "magnetic_order": "none"}, "notes_on_the_results": {"notes": ["The remaining notes are on the crystal's structure and ground state.", "Another structure of this formula, one from the Materials Project in space group Cmce, lies 20 meV per atom below the crystal."]}, "run_times": {"this_property": ["Our DFT code, r²SCAN DFPT permittivity and Born charges with their ground state (17 atoms, 49 k-points, 49-point k-mesh for the density and further k-points of its own for the field's response): 17 s on 16 vCPUs (AMD EPYC).", "pydefect, image-charge correction: 1 s on 4 vCPUs (Intel Xeon).", "Its runs, timed or not, include those on its reference."]}}